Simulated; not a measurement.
{"formula": "NbCoSi", "space_group": "Pnma", "property": "surface energy and work function", "of": {"face": "(2 1 0)", "termination": "Si, with Nb at 0.21 Å beneath it as cut"}, "method": {"name": "r²SCAN on a slab", "program": "dft", "known_error": "In our r²SCAN tests, work functions were 0.2 eV too low on average and up to 0.7 (37 faces of 16 crystals), and five elements' mean surface energies within 21% of measurement; compounds' are untested."}, "notes": ["The slab has no spin, so any moment that Co would take up at the face is left out.", "The surface stress is rough: in our test on one face of a metal, it went from 0.8 to 1.9 N/m with the mesh and the thickness.", "The slab is bare and stoichiometric. A learned potential (PET-OMat) chose its cut and starting positions, from which r²SCAN relaxed it. A reconstruction may have been missed, and no other thickness was tried."], "values": {"surface_energy_J_per_m2": 2.68, "work_function_eV": 4.63, "tensile_surface_stress_averaged_over_directions_N_per_m": 2.8, "outer_atoms_move_out_from_slab_middle_A": {"Si": 0.04}}, "structure": {"cell": {"a": 6.214, "b": 3.638, "c": 6.998}, "sites": [["Nb", "4c", 0.0192, 0.25, 0.1805], ["Co", "4c", 0.14, 0.25, 0.5634], ["Si", "4c", 0.276, 0.25, 0.8835]], "relaxed_in": "r²SCAN", "starting_structure": "a calculated one from the Materials Project", "slab": {"atoms": 60, "thickness_A": 11.8, "surface_cell": {"a": 7.0, "b": 9.57, "gamma": 90.0}}}, "ground_state": {"method": "r²SCAN", "program": "dft", "energy_above_hull_meV_per_atom": 0, "magnetic_order": "none"}, "notes_on_the_results": {"notes": ["The cut breaks 17.9 Nb–Co (2.74 to 2.91 Å), 11.9 Co–Si (2.27 to 2.29 Å), 11.9 Nb–Si (2.62 to 2.64 Å), 9.0 Nb–Nb (3.12 to 3.26 Å) and 3.0 Co–Co (2.67 Å) bonds per nm², for the two new faces together."]}, "run_times": {"this_property": ["The learned potential PET-OMat, first guess at the structure, which DFT may not use (12 atoms): 13 s on 4 vCPUs (AMD EPYC).", "The learned potential PET-OMat, screening and relaxations of candidate slabs, 3 runs (at most 112 atoms): from 41 s (1 face) to 3.0 min (13 faces) on 16 vCPUs (Intel Xeon), summing to 4.6 min.", "r²SCAN relaxation in a fixed cell, 4 runs (cell with vacuum): from 22 s (24 atoms, 60 k-points, 4 steps) to 79 s (60 atoms, 24 k-points, 5 steps) on 16 vCPUs (AMD EPYC), summing to 2.9 min.", "r²SCAN single point, 7 runs: from 16 s (12 atoms, 1,350 k-points) to 70 s (60 atoms, 48 k-points, cell with vacuum) on 16 vCPUs (AMD EPYC), summing to 3.7 min.", "Together these used 3.0 vCPU-hours.", "These runs were for 4 cuts of its faces together."]}}